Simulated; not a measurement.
{"formula": "Np3Rh4P4", "space_group": "Immm", "property": "electric field gradients and quadrupole couplings", "method": {"name": "r²SCAN", "program": "dft", "known_error": "In our tests on 74 crystals, none a known magnet or with a U, 83 quadrupole couplings lay typically 10% from the measured ones, but small ones can be far off, and in four salts with nearly degenerate d orbitals Fe's Mössbauer splittings were mostly 1.6 to 3 times too large."}, "notes": ["The gradients are for atoms at rest. Vzz is the tensor's principal value of largest size. A site's number counts its element's sites in the structure's order.", "Spin–orbit coupling is left out, which can move the gradients at and beside Np. In our tests it moved some heavy elements' by next to nothing, and Bi's in Bi₂Se₃ by over half.", "The remaining notes are on the crystal's structure and ground state.", "A partly filled 5f shell has several states in r²SCAN, and a calculation can end in one that is up to 0.1 eV per atom above the lowest, with another gap and another ranking of the magnetic orders. In our tests, r²SCAN's volumes for metals with moments on uranium, plutonium or americium ran from 6% too small to 15% too large.", "The ground state's moments on neptunium are the spins alone, without the orbital moments that spin–orbit coupling brings. The real moments on neptunium, and their order, may be quite different, and in many such metals they vanish.", "DFT can miss strong correlation in the 5f bands of neptunium, so the real states at the Fermi level may be quite different.", "r²SCAN can give a metal moments that are too large, or that the real one lacks, and can choose the wrong order."], "caution": "Some of these results are doubtful; see the notes after them.", "values": {"sites": {"Np1": {"Vzz_1e21_V_per_m2": null}, "Np2": {"Vzz_1e21_V_per_m2": null}, "Rh": {"Vzz_1e21_V_per_m2": -4.07, "asymmetry": 0.45}, "P1": {"Vzz_1e21_V_per_m2": -2.54, "asymmetry": 0.49, "Vzz_axis": "along a"}, "P2": {"Vzz_1e21_V_per_m2": 1.73, "asymmetry": 0.8, "Vzz_axis": "at 41° to its shortest bond (to Rh)"}}}, "structure": {"cell": {"a": 3.953, "b": 7.051, "c": 13.335}, "sites": [["Np", "2a", 0, 0, 0], ["Np", "4j", 0.5, 0, 0.382], ["Rh", "8l", 0, 0.3013, 0.3211], ["P", "4h", 0, 0.2225, 0.5], ["P", "4i", 0, 0, 0.2168]], "relaxed_in": "r²SCAN", "starting_structure": "a calculated one from the Open Quantum Materials Database"}, "ground_state": {"method": "r²SCAN", "program": "dft", "energy_above_hull_meV_per_atom": 37, "magnetic_order": "ferrimagnetic"}, "notes_on_the_results": {"notes": ["In 10²¹ V/m², Vzz comes out as −11.4 (asymmetry 0.84) at Np1 and +13.9 (asymmetry 0.19) at Np2. That isn't given as a value, since the f shell may be partly filled, and this calculation can't be relied on for which of its orbitals are filled.", "By Löwdin's projections, P1's p orbital along the axis of Vzz holds 1.21 electrons, and the two across it 1.17 each on average; P2's p orbital along the axis of Vzz holds 1.16 electrons, and the two across it 1.16 each on average. These counts move charge from anions to cations, so they compare only between sites with like neighbours, and to about 0.03 electron. In our tests an imbalance of under 0.2 electron followed the gradient poorly.", "At Rh, a coarser mesh of k-points may change the gradient by up to a quarter, or by 0.04 × 10²¹ V/m² where it is small.", "The gradients are those of the magnetic state, whose order, uneven filling of the orbitals or slight distortion can give a site a gradient or an asymmetry that the structure's symmetry forbids. Where it makes a site's atoms differ, the largest is given. Vzz runs from −4.07 to −3.40 at Rh.", "Where the asymmetry is near 1, Vzz's sign and axis say little.", "The remaining notes are on the crystal's structure and ground state.", "A distortion to a lower symmetry strains the crystal by up to 1.0% and shifts atoms by up to 0.05 Å, which is averaged out in the structure that is given."]}, "run_times": {"this_property": ["r²SCAN single point with electric field gradients, 2 runs (22 atoms, spin-polarised): 7.8 min (300 k-points) and 14 min (625 k-points) on 16 vCPUs (Intel Xeon).", "r²SCAN single point (22 atoms, 240 k-points, spin-polarised): 6.2 min on 16 vCPUs (Intel Xeon).", "Together these used 7.6 vCPU-hours."]}}